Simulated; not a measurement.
{"material": "amorphous SiO₂/largely crystalline HfO₂ with an oxide layer of 75% C and 25% Dy", "family": "dipole layers between amorphous silica and largely crystalline hafnia", "design": {"dopant": "Dy", "codopant": "C", "share": 75}, "added_cations_1e14_per_cm2": {"C": 5.44, "Dy": 1.81}, "method": "Learned potentials made this structure. NEP89 quenched the two films, and PET-MAD relaxed them, and then, with every mass set to 25 u, melted the middle of the stack at 5000 K, held it at 3200 K for 4.5 ps, cooled it to 1400 K in 9 ps and then to 100 K, and relaxed it. r²SCAN in our DFT code at 500 eV (PAW, Γ point, dipole correction) then relaxed it for up to 12 steps, towards 0.12 eV/Å. Atoms tagged 0 stayed where the potentials put them, and those tagged 2 moved as one body. The undoped stacks' and crystalline oxides' values were calculated beforehand in our DFT code, with the same PAW files. A threshold shift is the vacuum step of a blank, which is the same stack with a layer of HfO₂, less this stack's. The learned potential is poor for open 4f shells, so it melted Y in place of Dy, and only the DFT relaxation tells the two apart. There Dy is trivalent, with its 4f electrons held in the core, so their levels are left out of the gap. In trials with C alone, no chain of bonds joined the silica to the hafnia in 12 of 16 cells. The shift of such a cell is that of two separate faces with the oxide between them, and not of a bonded gate stack. About half of the carbon was free CO₂.", "check_against_measurements": "This method missed its check: for six elements, differences between mean shifts were 0.32 V off, where 0.25 was allowed and predicting no change gives 0.44. That supports a large change's direction, and not its size. The other quantities are unchecked. No measured shift was compared for C. Measured with Dy alone, in other stacks: about −0.25 V from a 1 nm cap, of which an unknown share reached the interface (Van Elshocht et al., Journal of Vacuum Science and Technology B 27, 209, 2009).", "limits": "There is no silicon channel, gate metal or fixed charge, and the layer was put at the interface by hand. The potentials have no explicit long-range electrostatics. PET-MAD's energies favour large dipoles more than r²SCAN's do, so it probably exaggerates differences between layers. The slab's free faces can set its gap. The melt's height is fixed by an assumed volume for each oxide, which the added thickness mostly repeats.", "note": "This is one small glass. Its step scatters from glass to glass by 0.6 to 1.2 V, depending on the layer, so only the mean of many is a prediction. A state's shares are as our DFT code divides it among the atoms, and another division would give other shares.", "caution": "Some of these results are doubtful; see the notes after them.", "zero_of_the_shifts": "The blank only adds HfO₂ to HfO₂, which should shift nothing, yet its vacuum step lies 0.26 ± 0.05 V from that of the stack with no layer, for an unknown cause. So the zero of these shifts is unsure by about that much, and those from the blank were mostly more negative than the measured ones.", "r2SCAN": {"vacuum_step_hafnia_less_silica_eV": -0.465, "slab_gap_eV": 4.294, "highest_filled_state_shares": {"Si": 0.0, "O": 0.95, "Hf": 0.05, "C": 0.0, "Dy": 0.0}, "lowest_empty_state_shares": {"Si": 0.0, "O": 0.4, "Hf": 0.51, "C": 0.02, "Dy": 0.06}, "threshold_shift_V": -1.061, "largest_force_left_eV_per_angstrom": 1.44, "dopants": {"C": {"effective_coordination_number": 2.48, "oxygen_bond_angstrom": 1.223, "share_of_its_oxygens_on_Si": 0.07, "share_of_its_oxygens_on_Hf": 0.33}, "Dy": {"effective_coordination_number": 5.77, "oxygen_bond_angstrom": 2.29, "share_of_its_oxygens_on_Si": 0.08, "share_of_its_oxygens_on_Hf": 0.62}}, "Si_O_Si_bridges": 47, "oxygens_on_one_Si": 2, "O_O_bonds": 0}, "structure_from_the_learned_potentials": {"cell_angstrom": [10.5, 10.5, 30.0], "elements": "Si Si O O Si O Si O Si Si O O O O O O Si O O Si O O Si O O O O O Si O O O O Si O O Si Si O O Si O Si Si O O Si Si O O O O O O Si O O O O O O O Si O O Si O Si Si O O Si O O O Hf Hf O Hf Hf O Hf Hf O O O O O O Hf O O O O O O O O O Hf Hf O O O Hf Hf O O O Hf O O O O Hf O Hf O O Hf Hf O Hf Hf Hf Hf O O O O O Hf O Hf O O O O O Hf O O O Hf O C O O O Dy O C Dy O C C O O C O O C O O O O O", "tags": "10101111000111100010000110110000000110011110001110101001110001100001000111221222111212212211122122212112111212222121112212112121112222112121112211111111111111111111111", "positions_angstrom": [[8.803, 3.32, 11.139], [3.743, 7.962, 6.155], [10.397, 6.759, 13.189], [6.683, 7.696, 8.05], [9.396, 6.226, 12.064], [1.234, 7.9, 9.444], [6.326, 9.662, 11.995], [2.712, 5.62, 9.24], [7.82, 4.75, 7.208], [2.595, 2.684, 7.484], [5.491, 1.182, 6.321], [0.246, 2.758, 15.908], [8.398, 0.69, 19.923], [5.355, 0.223, 12.758], [6.106, 9.863, 10.383], [7.615, 5.301, 8.726], [2.109, 6.927, 8.464], [10.08, 1.79, 8.321], [6.251, 6.802, 10.441], [6.416, 6.373, 8.934], [4.412, 10.348, 8.283], [3.906, 3.559, 7.804], [4.159, 0.345, 6.747], [7.924, 9.882, 12.284], [5.848, 8.182, 12.525], [9.396, 4.462, 7.045], [2.8, 1.084, 12.753], [4.283, 1.187, 10.551], [6.806, 7.455, 6.438], [1.114, 6.364, 7.332], [6.284, 1.548, 8.818], [2.072, 2.208, 8.921], [2.573, 7.153, 5.303], [4.028, 4.717, 8.924], [5.128, 5.672, 8.272], [9.949, 3.491, 9.967], [10.117, 8.192, 9.616], [6.64, 1.864, 7.252], [7.368, 5.939, 6.183], [7.236, 9.104, 17.561], [1.197, 1.216, 12.512], [9.311, 4.574, 12.072], [9.26, 0.06, 11.631], [9.496, 8.738, 6.51], [3.752, 9.564, 5.855], [1.523, 3.654, 6.811], [4.309, 1.326, 12.164], [0.532, 2.32, 9.539], [4.647, 4.141, 10.304], [0.493, 5.216, 5.115], [7.914, 6.696, 12.539], [6.892, 3.44, 6.975], [8.88, 1.672, 11.466], [9.544, 8.254, 8.071], [1.056, 6.641, 5.74], [9.609, 6.961, 10.582], [9.702, 9.64, 10.325], [0.976, 1.774, 11.02], [3.296, 7.754, 7.719], [2.926, 1.389, 6.594], [8.011, 1.134, 6.855], [0.115, 10.492, 12.584], [5.64, 3.942, 11.572], [10.473, 7.84, 5.558], [5.292, 7.533, 5.822], [9.605, 1.288, 6.827], [10.063, 10.273, 6.445], [5.28, 0.46, 9.504], [0.107, 3.94, 6.107], [7.954, 8.522, 5.968], [10.096, 2.412, 5.718], [6.407, 6.728, 12.037], [5.885, 2.184, 21.128], [6.078, 9.454, 21.273], [2.014, 4.077, 23.068], [8.733, 0.576, 24.45], [7.268, 2.106, 19.049], [4.732, 7.582, 22.874], [3.486, 0.578, 24.459], [6.147, 2.327, 23.349], [3.535, 5.558, 20.791], [7.347, 9.516, 19.748], [5.064, 4.048, 20.761], [9.984, 4.08, 22.864], [2.658, 0.716, 20.346], [9.983, 0.579, 22.868], [4.782, 2.331, 24.826], [0.612, 9.283, 21.177], [4.732, 0.582, 22.872], [0.9, 5.828, 23.35], [5.769, 0.416, 19.056], [2.129, 7.621, 16.07], [0.755, 2.268, 13.766], [9.981, 7.579, 22.865], [2.013, 7.58, 23.07], [9.328, 9.694, 17.105], [10.031, 2.33, 24.824], [7.591, 9.329, 24.874], [7.59, 5.824, 24.879], [4.531, 0.457, 20.726], [6.147, 9.328, 23.352], [3.521, 3.157, 20.0], [7.98, 5.763, 17.679], [2.34, 2.328, 24.885], [1.914, 6.504, 17.849], [9.578, 1.318, 17.148], [0.8, 7.608, 18.917], [2.341, 9.329, 24.884], [1.413, 9.431, 15.083], [3.485, 7.578, 24.461], [7.262, 0.578, 23.058], [4.732, 4.085, 22.874], [2.012, 0.578, 23.071], [3.687, 7.049, 18.526], [0.9, 2.328, 23.353], [0.215, 5.969, 16.615], [1.89, 4.193, 20.557], [6.068, 5.908, 21.188], [10.032, 9.324, 24.824], [8.736, 7.574, 24.451], [7.416, 6.098, 19.518], [7.589, 2.326, 24.873], [0.748, 0.672, 20.386], [10.38, 7.444, 20.668], [0.899, 9.327, 23.353], [9.718, 4.88, 18.017], [7.263, 4.078, 23.059], [3.291, 9.523, 16.318], [0.858, 2.543, 21.173], [6.068, 7.664, 19.273], [7.259, 7.576, 23.066], [3.485, 4.078, 24.46], [10.031, 5.825, 24.821], [8.735, 4.075, 24.449], [0.98, 5.886, 21.292], [4.565, 2.152, 16.356], [4.782, 5.829, 24.836], [9.335, 5.593, 19.864], [2.339, 5.829, 24.88], [4.498, 7.325, 20.608], [8.476, 7.941, 20.173], [5.492, 7.257, 16.162], [4.784, 9.33, 24.83], [6.145, 5.826, 23.357], [7.162, 3.553, 11.075], [2.302, 8.924, 15.812], [8.324, 8.217, 15.807], [3.096, 8.917, 11.434], [4.111, 4.408, 16.648], [4.763, 8.906, 17.866], [5.66, 5.336, 12.444], [3.026, 8.043, 12.193], [10.436, 7.584, 15.116], [9.806, 1.023, 14.998], [4.333, 3.275, 16.493], [8.286, 9.003, 16.794], [3.926, 9.12, 19.982], [6.554, 4.085, 19.347], [6.176, 6.46, 15.655], [9.151, 3.002, 18.373], [2.953, 7.169, 12.95], [0.093, 2.011, 14.879], [0.431, 0.838, 18.489], [7.579, 1.443, 17.262], [6.796, 5.658, 15.117], [1.298, 4.736, 18.717], [4.94, 2.796, 12.501]]}, "structure_after_r2SCAN": {"cell_angstrom": [10.5, 10.5, 30.0], "elements": "Si Si O O Si O Si O Si Si O O O O O O Si O O Si O O Si O O O O O Si O O O O Si O O Si Si O O Si O Si Si O O Si Si O O O O O O Si O O O O O O O Si O O Si O Si Si O O Si O O O Hf Hf O Hf Hf O Hf Hf O O O O O O Hf O O O O O O O O O Hf Hf O O O Hf Hf O O O Hf O O O O Hf O Hf O O Hf Hf O Hf Hf Hf Hf O O O O O Hf O Hf O O O O O Hf O O O Hf O C O O O Dy O C Dy O C C O O C O O C O O O O O", "tags": "10101111000111100010000110110000000110011110001110101001110001100001000111221222111212212211122122212112111212222121112212112121112222112121112211111111111111111111111", "positions_angstrom": [[8.786, 3.303, 11.097], [3.743, 7.962, 6.155], [10.548, 6.656, 13.012], [6.683, 7.696, 8.05], [9.433, 6.178, 11.996], [1.238, 7.896, 9.442], [6.351, 9.658, 11.986], [2.708, 5.616, 9.232], [7.82, 4.75, 7.208], [2.595, 2.684, 7.484], [5.491, 1.182, 6.321], [0.313, 2.562, 15.894], [8.978, -0.07, 19.112], [5.385, 0.223, 12.746], [6.113, 9.852, 10.373], [7.615, 5.301, 8.726], [2.109, 6.927, 8.464], [10.08, 1.79, 8.321], [6.256, 6.796, 10.44], [6.416, 6.373, 8.934], [4.412, 10.348, 8.283], [3.906, 3.559, 7.804], [4.159, 0.345, 6.747], [7.945, 9.894, 12.26], [5.898, 8.179, 12.521], [9.396, 4.462, 7.045], [2.828, 1.06, 12.714], [4.303, 1.189, 10.544], [6.806, 7.455, 6.438], [1.114, 6.364, 7.332], [6.284, 1.548, 8.818], [2.072, 2.208, 8.921], [2.573, 7.153, 5.303], [4.028, 4.717, 8.924], [5.128, 5.672, 8.272], [9.929, 3.511, 9.922], [10.117, 8.165, 9.602], [6.64, 1.864, 7.252], [7.368, 5.939, 6.183], [7.584, 8.534, 17.029], [1.239, 1.213, 12.451], [9.291, 4.53, 12.044], [9.27, 0.048, 11.574], [9.496, 8.738, 6.51], [3.752, 9.564, 5.855], [1.523, 3.654, 6.811], [4.34, 1.319, 12.155], [0.53, 2.35, 9.527], [4.635, 4.154, 10.314], [0.493, 5.216, 5.115], [7.968, 6.674, 12.502], [6.892, 3.44, 6.975], [8.887, 1.655, 11.387], [9.544, 8.254, 8.071], [1.056, 6.641, 5.74], [9.583, 6.911, 10.504], [9.691, 9.609, 10.288], [0.994, 1.87, 11.016], [3.296, 7.754, 7.719], [2.926, 1.389, 6.594], [8.011, 1.134, 6.855], [0.155, 10.502, 12.47], [5.642, 3.946, 11.57], [10.473, 7.84, 5.558], [5.292, 7.533, 5.822], [9.605, 1.288, 6.827], [10.063, 10.273, 6.445], [5.29, 0.453, 9.501], [0.107, 3.94, 6.107], [7.954, 8.522, 5.968], [10.096, 2.412, 5.718], [6.454, 6.726, 12.032], [6.474, 1.52, 20.636], [6.725, 8.779, 20.822], [2.654, 3.401, 22.62], [9.373, -0.1, 24.002], [7.657, 1.496, 18.618], [5.372, 6.906, 22.427], [4.126, -0.098, 24.012], [6.787, 1.652, 22.902], [4.094, 4.89, 20.436], [7.874, 8.778, 19.214], [5.601, 3.402, 20.325], [10.624, 3.404, 22.416], [3.313, 0.079, 19.879], [10.623, -0.097, 22.42], [5.422, 1.655, 24.378], [1.242, 8.591, 20.756], [5.372, -0.094, 22.424], [1.54, 5.152, 22.902], [6.273, -0.303, 18.616], [2.64, 7.204, 15.815], [0.81, 2.246, 13.732], [10.621, 6.903, 22.417], [2.653, 6.904, 22.622], [9.729, 8.938, 16.577], [10.671, 1.655, 24.376], [8.231, 8.653, 24.426], [8.23, 5.148, 24.431], [5.151, -0.258, 20.311], [6.787, 8.652, 22.904], [4.087, 2.558, 19.479], [8.538, 5.008, 17.174], [2.98, 1.652, 24.437], [2.448, 5.86, 17.418], [9.952, 0.586, 17.094], [1.41, 7.004, 18.517], [2.981, 8.653, 24.436], [1.889, 9.003, 14.827], [4.125, 6.902, 24.014], [7.902, -0.098, 22.61], [5.372, 3.41, 22.426], [2.652, -0.098, 22.624], [4.238, 6.346, 18.137], [1.54, 1.652, 22.905], [0.718, 5.452, 16.244], [2.439, 3.528, 20.091], [6.678, 5.237, 20.73], [10.672, 8.648, 24.376], [9.376, 6.898, 24.003], [8.002, 5.399, 19.007], [8.229, 1.65, 24.425], [1.426, -0.03, 19.996], [10.947, 6.767, 20.216], [1.539, 8.651, 22.905], [10.27, 4.107, 17.485], [7.903, 3.402, 22.612], [3.847, 9.081, 15.934], [1.488, 1.854, 20.738], [6.641, 6.977, 18.785], [7.899, 6.9, 22.618], [4.125, 3.402, 24.013], [10.671, 5.149, 24.373], [9.375, 3.399, 24.001], [1.544, 5.214, 20.838], [3.768, 1.898, 16.0], [5.422, 5.153, 24.388], [9.916, 4.932, 19.332], [2.979, 5.153, 24.433], [5.095, 6.617, 20.196], [9.062, 7.272, 19.659], [5.867, 6.511, 15.687], [5.424, 8.655, 24.382], [6.785, 5.15, 22.909], [7.144, 3.525, 11.043], [2.814, 8.497, 15.515], [8.591, 7.555, 15.287], [3.102, 8.856, 11.483], [3.672, 4.223, 15.969], [5.221, 8.217, 17.464], [5.7, 5.337, 12.448], [3.072, 7.916, 12.166], [10.861, 7.242, 15.004], [10.414, 0.584, 14.992], [3.711, 3.05, 15.995], [8.606, 8.335, 16.267], [4.498, 8.41, 19.618], [7.007, 3.474, 18.848], [6.387, 5.519, 15.332], [9.57, 2.307, 18.246], [3.056, 6.968, 12.836], [0.329, 1.79, 14.868], [1.061, 0.116, 18.107], [7.962, 0.945, 16.812], [6.849, 4.534, 14.949], [1.834, 4.061, 18.256], [4.942, 2.798, 12.5]]}, "notes_on_the_results": {"known_limit": "Where our DFT code holds a lanthanide's 4f shell in the core, it uses pslibrary's PAW files with an added f projector. That projector was set by agreement with VASP, so a repeat in VASP isn't wholly independent. "}, "run_times": ["melt and quench of 2 cells with the learned potential PET-MAD, 64 runs (167 atoms): 2,157 to 5,094 s each on 4 vCPUs (AMD EPYC, Intel Xeon).", "r²SCAN relaxation in our DFT code, 122 runs (167 atoms): 182 to 1,385 s each on 16 vCPUs (AMD EPYC, Intel Xeon).", "HSE06 single point in our DFT code, 4 runs (167 atoms): 470 to 719 s each on 16 vCPUs (AMD EPYC).", "r²SCAN relaxation in our DFT code (167 atoms): 643 s on 16 vCPUs (AMD EPYC)."]}